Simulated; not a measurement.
{"material": "amorphous Al₀.₉Ga₀.₁O₁.₅ on 4H-SiC", "family": "amorphous insulators on GaN and silicon carbide", "design": {"channel": "4H-SiC", "host": "Al", "guest": "Ga", "share": 0.1, "nitrogen": 0}, "what": "band alignment of amorphous Al₀.₉Ga₀.₁O₁.₅ on 4H-SiC(0001)", "method": "The line-up is the mean of 10 stacks in r²SCAN, and the insulator's edges are the median of 6 vibrating cells in dielectric-dependent PBE0. All were quenched with the learned potential PET-MAD. The channel's edges are HSE06's, with spin–orbit coupling. The code is our DFT code, but for the channel's lattice and spin–orbit shift and the permittivity, which are VASP's. The interfaces are abrupt, with no interlayer. A stack has a gap if r²SCAN gives it over 0.3 eV at its one k-point. The others are averaged in, and the barriers are unsound if they are the majority. VASP is version 6.6.1, in our patched build r9 for the channel, and our patched build r10 for the permittivity. Stacks and cells of the glass are tested by their structures, with limits of our own, and those that fail are left out of the means. A stack fails if no chain of bonds leads through its insulator, if it holds a molecule of N₂, or if it partly crystallised. A cell of the glass fails for either of the last two reasons, and also counts as partly crystallised if neighbouring cations' bond-order vectors q₆ overlap by over 0.5 on average. One with a bond between two anions is also run in r²SCAN on 2×2×2 k-points, and fails unless it has a gap of at least 0.5 eV there. Any that fail several tests are counted under only one. The method's own check against measurements was made without these tests. PET-MAD gives forces in two ways, as the gradient of its energy and by a quicker direct prediction, which needn't agree with it. The glass alone was quenched with the gradient. The stacks, and the glasses in the method's own check against measurements, were quenched with the direct forces. On average, the middles of the stacks' films are 91% as dense as the glass. The optical permittivity is from r²SCAN in VASP.", "check_against_measurements": {"summary": "Barriers for holes were compared with 18 photoemission values from three groups, mostly of simple oxides on GaN. A change of insulator within one group's values was 0.63 eV off, against 1.03 eV for predicting no change, but among the metal oxides alone it was hardly better than predicting no change. Barriers for electrons failed the same check (1.6 eV off, no better than no change), and oxynitrides, the interface's own dipole and the other properties are unchecked.", "properties": {"barrier for holes": {"bar": "missed, with an error in a change of 0.63 eV, where 0.5 was allowed and predicting no change gives 1.03", "least_change_taken_as_resolved": "0.65 eV"}}, "failed": {"barrier for electrons": "an error in a change of 1.63 eV, against a bar of 0.50 and 1.60 for predicting no change"}}, "known_limit": "Against 12 measured cases on GaN and SiC, ten of this method's conduction edges were within about 0.8 eV, as often high as low. MgO's was about 3 eV too low, and that of an oxide of Al and Ti 1.5 eV too high. So a change in the barrier for electrons between insulators was no better than predicting none.", "caveats": ["By our own rule, a cell is partly crystallised if its cations' strongest Bragg peak is over half a perfect crystal's. Glassy ones have 0.15 to 0.4 of it, and some lie between.", "The hybrid's gaps of these glasses can miss those of real films by about 2 eV either way. Silica's is 9.9 eV against a measured 8.9 (Afanas'ev and Stesmans, 2000), and MgO's barriers on GaN are 2.3 eV for holes and 0.1 for electrons, against a measured 1.2 and 2.8 (Supardan and colleagues, 2019)."], "against_photoemission": "This very pair wasn't compared. In the check's Al₂O₃ on 4H-SiC, the insulator's conduction edge over the channel's valence edge is 0.82 eV below one group's measured value, and the barrier for holes is 0.71 eV above one group's measured value. This design may miss by another amount.", "percent_of_stacks_with_a_gap": 100.0, "channel_gap_ev": 3.137, "values": {"electron_barrier_ev": 0.434, "hole_barrier_ev": 3.161, "insulator_gap_ev": 6.732, "density_g_cm3": 3.172, "optical_permittivity": 2.747}, "standard_errors_of_sampling": {"electron_barrier_ev": 0.112, "hole_barrier_ev": 0.15, "insulator_gap_ev": 0.1, "density_g_cm3": 0.042, "optical_permittivity": 0.021}, "tests_of_the_structures": {"stacks": {"calculated": 10, "passed": 10}, "cells_of_the_glass": {"calculated": 6, "passed": 6}}, "definitions": "The barrier for holes is the channel's valence edge less the insulator's, and that for electrons is the insulator's conduction edge less the channel's. By our own rule, the glass's valence edge passes over one filled level for every 20 anions, which in oxides usually puts it 0.2 to 0.7 eV under the highest, and with nitrogen can put it further. Its conduction edge passes over up to as many empty levels that are spread over fewer than ten atoms.", "run_times": ["r²SCAN and HSE06 on the channel's crystal in our DFT code (8 atoms): 8 s on 16 vCPUs (Intel Xeon).", "melt and quench of the insulator on the channel with PET-MAD, 10 runs (295 atoms): 742 to 1,776 s each on 16 vCPUs (AMD EPYC, Intel Xeon).", "r²SCAN relaxation of the stack in our DFT code, 10 runs (391 atoms): 136 to 363 s each on 16 vCPUs (AMD EPYC, Intel Xeon).", "melt, quench and vibrations of the glass with PET-MAD, on its energy's gradient, 6 runs (125 atoms): 6,760 to 6,919 s each on 4 vCPUs (AMD EPYC).", "r²SCAN relaxation of the glass in our DFT code, 6 runs (125 atoms): 109 to 301 s each on 16 vCPUs (AMD EPYC).", "levels of the glass in our DFT code, once with HSE06 and twice with dielectric-dependent PBE0, 6 runs (125 atoms): 171 to 451 s each on 16 vCPUs (AMD EPYC, Intel Xeon)."]}